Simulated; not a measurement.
{"formula": "TiO2", "space_group": "Pbca", "property": "point defect", "of": {"defect": "Nb on Ti's site"}, "method": {"name": "HSE06 supercell at one k-point, with the atoms held where r²SCAN left them after a search in PBEsol, and corrected for its size", "program": "VASP 6.6.1, with our DFT code for the band gap and the permittivities, and pydefect 0.10.1 for the correction", "known_error": "Twenty donors' levels were 0.13 eV from measured ones on average, but the eight deeper than 0.1 eV were 0.3 off and the worst 1.2."}, "notes": ["Charges from +1 to −1 were calculated, in a supercell of 96 atoms whose images lie 10.7 Å apart. There, at one mean-value k-point, away from Γ, VASP relaxed nine defect structures with PBEsol, and then, with r²SCAN, the best at each charge that the defect held. A relaxation stops, often at its first step in the second functional, once it is predicted to gain under 4 meV more in the first or 8 meV in the second, and that gain is counted. One that runs out of steps may have up to 50 meV left. The size correction (after Kumagai and Oba) uses a static permittivity of 51 to 78 by axis.", "Only the nearest neighbours are listed, so longer bonds may be left out.", "In such a compound of Ti, HSE06's gap may be too wide as well as too narrow, and the levels' depths err with it.", "The remaining notes are on the crystal's structure and ground state.", "The gap in r²SCAN is typically 20 to 30% too narrow, by our tests."], "caution": "Some of these results are doubtful; see the notes after them.", "structure": {"cell": {"a": 5.135, "b": 9.189, "c": 5.454}, "sites": [["Ti", "8c", 0.1382, 0.129, 0.0944], ["O", "8c", 0.0353, 0.7302, 0.11], ["O", "8c", 0.1829, 0.5103, 0.3511]], "relaxed_in": "r²SCAN", "starting_structure": "a measured one from the Crystallography Open Database"}, "values": {"host_band_gap_eV": 3.87, "stable_charges": [1, 0], "further_charges_may_be_stable": true, "transition_levels": [{"charges": "+1/0", "above_valence_band_eV": 3.78, "below_conduction_band_eV": 0.09}]}, "measured": ["Measured on TiO2 (phase not stated): defect level below the conduction band 0.2 eV (for Nb, donor, impurity ionisation energy).", "Measured on TiO2 (phase not stated): defect level below the conduction band 0.05 eV (for Nb, donor, approximate ionization energy)."], "ground_state": {"method": "r²SCAN", "program": "our DFT code", "energy_above_hull_meV_per_atom": 0, "magnetic_order": "none"}, "notes_on_the_results": {"notes": ["VASP then ran HSE06 on two of the defect's structures and on the perfect cell, with the atoms held. Those are the states that were stable in r²SCAN or might become so, and the hybrid hasn't tested any other charge. The valence-band top is the perfect cell's highest level, moved by r²SCAN's step from its k-point to the true top, and the gap of 3.9 eV is HSE06's by our DFT code.", "As the Fermi level rises through the gap, the defect's charge goes from +1 to 0. (+1/0) lies 3.78 eV above the valence-band top and 0.09 eV below the conduction-band bottom. No negative state was found to be stable in the gap (but no starting structure put a second electron into the first one's distortion).", "Counting from the valence-band top, the study from r²SCAN's energies, in the same gap, has (+1/0) at 3.81 eV. That study's energy at a charge of 0 isn't plain r²SCAN's, whose self-interaction tends to spread a carrier. The trapped electron's energy is taken from its orbital, as calculated in the same structure without that carrier. Not all of that study's levels are settled.", "At a charge of +1, it has 6 O at 1.91 to 2.06 Å, where Ti had 6 O at 1.86 to 2.06 Å. At a charge of 0, with one unpaired electron and 47% of the atoms' spin on one Nb and one Ti, it has 6 O at 1.96 to 2.06 Å, where Ti had 6 O at 1.86 to 2.06 Å.", "At a charge of 0, HSE06 leaves a force of 0.9 eV/Å, net of any in the perfect cell, on an atom, so that state might gain up to some tenths of an eV by relaxing.", "Where Nb has a partly filled d or f shell, its levels are less sure, since its structures and spins are r²SCAN's, and a hybrid too can misplace such a shell. At a charge of −1 the extra electrons spread widely from each of the search's usual starting structures that settled in PBEsol, whose conduction band lies too low. So four distorted starting structures were relaxed again at a k-point where that band lies 0.29 eV higher. The lowest structure that kept those electrons localised was relaxed in r²SCAN at the usual k-point, but gave no such state there. A DX centre isn't ruled out.", "Another form of this crystal is 5 meV per atom lower, so this one may be unstable to a distortion that this supercell can't hold."]}, "run_times": {"this_property": ["Our DFT code, r²SCAN single point (24 atoms, 36 k-points): 10 s on 4 vCPUs (AMD EPYC).", "Our DFT code, HSE06 single point with band energies (24 atoms, 54 k-points, bands at 1 k-point): 77 s on 16 vCPUs (AMD EPYC).", "Our DFT code, r²SCAN single point with band energies (24 atoms, 72 k-points, bands at 4 k-points): 15 s on 4 vCPUs (AMD EPYC).", "Our DFT code, r²SCAN DFPT Γ-point phonons, permittivity and Born charges with their ground state (24 atoms, 72 k-points, further k-points of its own for the field's response): 79 s on 16 vCPUs (AMD EPYC).", "pydefect, finite-size charge corrections, 22 runs: 2 to 3 s each on 4 vCPUs, summing to 52 s.", "Its runs, timed or not, include those on the perfect crystal, and the semilocal search for the defect's structures."]}}